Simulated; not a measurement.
{"formula": "Ba3WO6", "space_group": "R-3", "property": "dielectric response", "method": {"name": "r²SCAN perturbation theory, at 0 K", "program": "dft", "known_error": "In our tests against measurements, in r²SCAN, electronic permittivities under 5, in transition metals' compounds, were typically 10% off (4 crystals), and static ones under 20 were 4% off (85, mostly measured at room temperature)."}, "notes": ["The indices and the reflectance, at normal incidence, hold well below the gap and above the vibrations, and the polarisability is by Clausius and Mossotti's relation. A single permittivity is a mean over directions, and the single index and the reflectance follow from the mean electronic permittivity. The principal indices are listed lowest first, and the birefringence is their spread.", "Tensors have x along a and y in the plane of a and b, and a Born tensor is that of the atom at its site's listed position, with a row for each direction of the field. An element's sites are numbered in the structure's order.", "The listed frequencies are harmonic, at Γ and transverse, with each degenerate set given once. Stability away from Γ wasn't calculated.", "The values leave out spin–orbit coupling.", "The remaining notes are on the crystal's structure and ground state.", "In a wide-gap oxide of Ti, V, Nb, Ta, Mo or W, the gap in r²SCAN is typically 0 to 15% below the measured edge of absorption, by our tests."], "structure": {"cell": {"a": 10.314, "c": 12.033}, "sites": [["Ba", "18f", 0.0392, 0.269, 0.2076], ["W", "3a", 0, 0, 0], ["W", "3b", 0, 0, 0.5], ["O", "18f", 0.0245, 0.1633, 0.9059], ["O", "18f", 0.0229, 0.1674, 0.4105]], "relaxed_in": "r²SCAN", "starting_structure": "a calculated one from the Alexandria database"}, "values": {"static_permittivity": 16.8, "electronic_permittivity": 3.84, "ionic_permittivity": 13.0, "refractive_index": 1.96, "principal_refractive_indices": [1.934, 1.974, 1.974], "birefringence": 0.04, "reflectance_below_the_gap": 0.105, "electronic_polarisability_Å3_per_formula_unit": 21.5, "static_permittivity_tensor": [[17.5, 0, 0], [0, 17.5, 0], [0, 0, 15.4]], "electronic_permittivity_tensor": [[3.89, 0, 0], [0, 3.89, 0], [0, 0, 3.74]], "born_charges_e": [{"site": "Ba", "mean": 2.77, "tensor": [[2.54, -0.07, -0.18], [-0.03, 3.1, 0], [-0.32, 0.09, 2.66]]}, {"site": "W1", "mean": 7.17, "tensor": [[6.76, 0.09, 0], [-0.09, 6.76, 0], [0, 0, 8.0]]}, {"site": "W2", "mean": 7.31, "tensor": [[7.96, 0.27, 0], [-0.27, 7.96, 0], [0, 0, 6.01]]}, {"site": "O1", "mean": -2.59, "tensor": [[-2.11, 0.47, -0.47], [0.52, -3.17, 1.16], [-0.54, 1.28, -2.47]]}, {"site": "O2", "mean": -2.59, "tensor": [[-1.9, 0.57, -0.42], [0.59, -3.36, 1.21], [-0.36, 1.07, -2.52]]}], "infrared_active_frequencies_cm-1": [63, 67, 86, 98, 128, 136, 150, 151, 239, 271, 277, 281, 316, 317, 369, 381, 466, 489, 497, 516], "permittivity_that_each_adds": [0.25, 0.07, 0.31, 0.02, 0.86, 2.65, 1.46, 0.95, 0.08, 0.02, 0.06, 0.0, 1.42, 3.38, 0.02, 0.11, 0.17, 0.63, 0.32, 0.19], "other_optical_frequencies_cm-1": [84, 87, 92, 112, 133, 141, 185, 191, 194, 237, 400, 406, 408, 432, 511, 575, 754, 767], "highest_polar_longitudinal_frequency_cm-1": 642}, "ground_state": {"method": "r²SCAN", "program": "dft", "energy_above_hull_meV_per_atom": 66, "magnetic_order": "none"}, "notes_on_the_results": {"notes": ["Of the 13.0 that the ions add to the mean permittivity, 3.38 comes from the vibration at 317 cm⁻¹ (kinetic energy 65% O and 33% W), 2.65 from that at 136 cm⁻¹ (41% Ba, 32% W and 27% O) and 1.46 from that at 150 cm⁻¹ (42% W, 40% Ba and 17% O). The lowest vibration that adds 0.1 or more is at 63 cm⁻¹ (81% Ba and 13% W), and adds 0.25. The polar vibrations' mean frequency, weighted by what each adds and taken over inverse squares, is 164 cm⁻¹.", "The lowest optical vibration's kinetic energy is 81% Ba and 13% W, and the highest one's 100% O.", "The structure's symmetry forbids piezoelectricity.", "The remaining notes are on the crystal's structure and ground state.", "The crystal lies 66 meV per atom above another structure of this formula, one built by analogy with a form of Sr₃WO₆, in space group P1."]}, "run_times": {"this_property": ["r²SCAN DFPT Γ-point phonons, permittivity and Born charges with their ground state (20 atoms, 32 k-points, further k-points of its own for the field's response): 27 s on 16 vCPUs (AMD EPYC)."]}}